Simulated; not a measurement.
{"material": "amorphous SiO₂/largely crystalline HfO₂ with an oxide layer of 75% Ta and 25% Li", "family": "dipole layers between amorphous silica and largely crystalline hafnia", "design": {"dopant": "Li", "codopant": "Ta", "share": 75}, "added_cations_1e14_per_cm2": {"Li": 1.81, "Ta": 5.44}, "method": "Learned potentials made this structure. NEP89 quenched the two films, and PET-MAD relaxed them, and then, with every mass set to 25 u, melted the middle of the stack at 5000 K, held it at 3200 K for 4.5 ps, cooled it to 1400 K in 9 ps and then to 100 K, and relaxed it. r²SCAN at 500 eV (PAW, Γ point, dipole correction) then relaxed it for up to 12 steps, towards 0.12 eV/Å. Atoms tagged 0 stayed where the potentials put them, and those tagged 2 moved as one body. The undoped stacks' and crystalline oxides' values were calculated beforehand in the DFT code, with the same PAW files. A threshold shift is the vacuum step of a blank, which is the same stack with a layer of HfO₂, less this stack's.", "check_against_measurements": "This method missed its check: for six elements, differences between mean shifts were 0.32 V off, where 0.25 was allowed and predicting no change gives 0.44. That supports a large change's direction, and not its size. The other quantities are unchecked. No measured shift was compared for Li.", "limits": "There is no silicon channel, gate metal or fixed charge, and the layer was put at the interface by hand. The potentials have no explicit long-range electrostatics. PET-MAD's energies favour large dipoles more than r²SCAN's do, so it probably exaggerates differences between layers. The slab's free faces can set its gap. The melt's height is fixed by an assumed volume for each oxide, which the added thickness mostly repeats.", "note": "This is one small glass. Its step scatters from glass to glass by 0.6 to 1.2 V, depending on the layer, so only the mean of many is a prediction. A state's shares are as the DFT code divides it among the atoms, and another division would give other shares.", "zero_of_the_shifts": "The blank only adds HfO₂ to HfO₂, which should shift nothing, yet its vacuum step lies 0.26 ± 0.05 V from that of the stack with no layer, for an unknown cause. So the zero of these shifts is unsure by about that much, and those from the blank were mostly more negative than the measured ones.", "threshold_shift_of_all_cells_V": {"mean": -0.517, "standard_error": 0.08, "cells": 126, "mean_from_the_stack_with_no_layer": -0.257}, "r2SCAN": {"vacuum_step_hafnia_less_silica_eV": -0.996, "slab_gap_eV": 3.822, "highest_filled_state_shares": {"Si": 0.0, "O": 0.96, "Hf": 0.04, "Ta": 0.0, "Li": 0.0}, "lowest_empty_state_shares": {"Si": 0.01, "O": 0.33, "Hf": 0.02, "Ta": 0.63, "Li": 0.01}, "threshold_shift_V": -0.271, "largest_force_left_eV_per_angstrom": 0.161, "dopants": {"Li": {"effective_coordination_number": 2.3, "oxygen_bond_angstrom": 1.89, "share_of_its_oxygens_on_Si": 0.2, "share_of_its_oxygens_on_Hf": 0.2}, "Ta": {"effective_coordination_number": 5.12, "oxygen_bond_angstrom": 1.951, "share_of_its_oxygens_on_Si": 0.32, "share_of_its_oxygens_on_Hf": 0.44}}, "Si_O_Si_bridges": 44, "oxygens_on_one_Si": 8, "O_O_bonds": 0}, "structure_from_the_learned_potentials": {"cell_angstrom": [10.5, 10.5, 29.0], "elements": "Si O Si O O O O O O Si O O Si O O O Si O O O Si O O O Si O O O O O Si O Si Si Si Si Si Si O O O O O Si Si O O O Si O O Si O Si Si O O Si O Si O O O O Si O O O O O Si O O O O Hf O O O O Hf O O Hf O Hf Hf O O O O O Hf O Hf O Hf O Hf Hf Hf O Hf O Hf O Hf O Hf O O Hf O O Hf O Hf O O O O O O Hf Hf Hf Hf O O O O Hf O O O O O O O O O Hf O O O Ta O O O Li O O O O O O Ta O O Ta Ta O O Li O Ta O Ta", "tags": "110101100111101110000000111110101111000111001001001010011001101110010001122221121222121211112112111212122211222112112211121112211222222211112212111111111111111111111111", "positions_angstrom": [[8.778, 6.326, 11.224], [8.168, 4.166, 16.786], [9.562, 9.841, 6.374], [0.574, 0.105, 12.477], [8.583, 8.67, 5.766], [10.327, 5.871, 11.397], [1.715, 4.288, 12.116], [3.155, 3.699, 7.93], [9.185, 4.072, 5.67], [3.629, 6.551, 10.669], [2.034, 9.943, 10.345], [2.405, 1.799, 11.607], [7.792, 8.472, 9.511], [2.905, 9.26, 7.662], [4.482, 10.105, 9.656], [5.862, 3.601, 9.917], [3.12, 9.318, 9.276], [1.441, 1.63, 7.365], [7.373, 2.01, 5.849], [2.531, 6.176, 7.38], [7.741, 3.559, 6.301], [5.068, 5.57, 7.659], [2.299, 7.861, 5.439], [6.284, 1.317, 8.121], [1.316, 2.963, 11.259], [1.269, 3.064, 9.66], [7.999, 6.777, 12.582], [5.183, 6.127, 10.865], [8.57, 0.626, 12.272], [8.574, 0.166, 7.391], [7.783, 0.588, 10.89], [7.752, 3.458, 7.956], [5.424, 9.505, 10.834], [6.873, 2.614, 9.025], [6.214, 4.869, 10.931], [9.963, 1.254, 12.737], [7.122, 0.737, 6.864], [2.515, 6.272, 5.762], [0.587, 4.054, 7.385], [2.464, 8.15, 14.666], [7.861, 2.014, 10.149], [3.163, 5.304, 9.761], [2.121, 0.061, 5.461], [1.067, 1.28, 5.796], [0.926, 7.598, 14.814], [4.037, 5.784, 5.285], [10.129, 0.573, 5.462], [3.439, 7.794, 9.685], [3.575, 5.255, 8.214], [0.416, 9.106, 6.886], [7.78, 1.981, 16.128], [7.108, 8.424, 6.465], [0.756, 6.42, 13.702], [5.492, 5.781, 6.099], [1.964, 9.177, 6.336], [6.41, 8.364, 10.3], [6.247, 0.3, 11.337], [1.657, 3.068, 8.102], [7.347, 8.009, 8.025], [1.196, 5.819, 12.269], [8.902, 7.478, 10.098], [6.373, 9.893, 6.306], [4.706, 8.7, 12.018], [2.55, 6.689, 11.884], [2.046, 0.215, 11.809], [0.985, 2.749, 5.087], [1.237, 5.369, 5.214], [7.765, 5.202, 10.591], [6.233, 7.219, 5.833], [6.572, 4.59, 5.773], [0.334, 4.105, 5.784], [8.332, 9.961, 9.863], [8.223, 4.429, 14.027], [2.425, 7.948, 22.092], [0.662, 3.015, 23.907], [4.174, 6.835, 22.379], [5.919, 5.428, 21.893], [0.537, 1.256, 20.348], [4.246, 1.284, 20.066], [7.678, 0.208, 23.844], [6.067, 0.346, 19.74], [4.17, 3.019, 23.906], [0.668, 0.206, 23.85], [4.167, 1.584, 22.381], [3.926, 3.964, 19.68], [0.674, 6.832, 22.386], [9.602, 5.06, 19.758], [7.665, 3.018, 23.903], [2.978, 5.131, 15.386], [5.239, 7.156, 14.016], [0.608, 9.244, 19.873], [9.685, 9.018, 17.685], [9.416, 4.168, 23.48], [7.613, 10.005, 15.445], [5.852, 4.807, 19.847], [2.412, 0.171, 21.896], [9.41, 10.326, 19.728], [0.764, 6.826, 16.242], [7.879, 2.529, 18.238], [2.416, 4.167, 23.481], [2.629, 9.998, 19.638], [5.917, 2.699, 22.086], [0.662, 7.704, 18.403], [4.166, 5.459, 23.847], [0.664, 1.581, 22.378], [4.18, 8.267, 23.907], [7.508, 5.992, 17.025], [0.67, 6.599, 20.212], [5.919, 4.169, 23.475], [7.673, 8.268, 23.905], [5.924, 7.951, 22.084], [6.213, 7.843, 19.266], [10.223, 8.689, 14.896], [9.417, 5.428, 21.9], [2.524, 5.338, 19.872], [5.872, 6.003, 18.228], [9.427, 9.42, 23.476], [9.427, 7.949, 22.092], [4.298, 6.518, 20.259], [2.218, 3.433, 17.583], [7.534, 9.342, 19.822], [0.678, 8.264, 23.913], [7.201, 8.05, 17.45], [3.97, 2.407, 18.233], [0.736, 2.332, 18.743], [7.669, 1.584, 22.374], [5.926, 9.417, 23.476], [0.964, 3.999, 20.015], [4.747, 9.258, 19.55], [5.921, 0.175, 21.893], [7.665, 5.46, 23.853], [7.673, 6.834, 22.38], [4.17, 0.208, 23.849], [2.415, 2.696, 22.095], [9.422, 0.174, 21.889], [2.41, 5.423, 21.897], [2.403, 8.632, 18.269], [5.9, 3.142, 18.526], [6.183, 5.321, 15.551], [6.073, 1.766, 14.13], [0.668, 5.456, 23.858], [2.425, 9.417, 23.481], [7.779, 1.44, 20.194], [9.416, 2.702, 22.087], [4.586, 1.794, 16.465], [6.779, 5.951, 13.882], [10.355, 2.51, 11.782], [7.393, 6.627, 20.301], [3.032, 10.194, 12.964], [5.357, 2.815, 12.919], [8.081, 6.989, 15.292], [9.571, 1.133, 18.226], [7.774, 4.138, 19.761], [6.529, 0.725, 17.873], [2.37, 1.006, 18.367], [9.737, 3.557, 18.394], [8.947, 3.262, 15.204], [0.17, 3.975, 15.65], [9.769, 1.801, 14.235], [4.058, 8.805, 13.828], [6.094, 0.917, 15.686], [4.968, 9.833, 15.025], [9.35, 6.293, 18.196], [4.505, 6.1, 15.628], [6.074, 4.591, 12.561], [1.602, 4.948, 16.464], [1.999, 5.999, 18.081], [8.652, 8.704, 16.094]]}, "structure_after_r2SCAN": {"cell_angstrom": [10.5, 10.5, 29.0], "elements": "Si O Si O O O O O O Si O O Si O O O Si O O O Si O O O Si O O O O O Si O Si Si Si Si Si Si O O O O O Si Si O O O Si O O Si O Si Si O O Si O Si O O O O Si O O O O O Si O O O O Hf O O O O Hf O O Hf O Hf Hf O O O O O Hf O Hf O Hf O Hf Hf Hf O Hf O Hf O Hf O Hf O O Hf O O Hf O Hf O O O O O O Hf Hf Hf Hf O O O O Hf O O O O O O O O O Hf O O O Ta O O O Li O O O O O O Ta O O Ta Ta O O Li O Ta O Ta", "tags": "110101100111101110000000111110101111000111001001001010011001101110010001122221121222121211112112111212122211222112112211121112211222222211112212111111111111111111111111", "positions_angstrom": [[8.925, 6.172, 11.208], [8.008, 3.255, 16.977], [9.562, 9.841, 6.374], [0.628, -0.2, 12.358], [8.583, 8.67, 5.766], [10.472, 5.702, 11.371], [1.876, 4.081, 12.064], [3.155, 3.699, 7.93], [9.185, 4.072, 5.67], [3.736, 6.434, 10.687], [2.218, 9.71, 10.372], [2.491, 1.524, 11.628], [7.897, 8.331, 9.514], [2.905, 9.26, 7.662], [4.664, 9.888, 9.584], [5.924, 3.516, 9.935], [3.257, 9.16, 9.245], [1.441, 1.63, 7.365], [7.373, 2.01, 5.849], [2.531, 6.176, 7.38], [7.741, 3.559, 6.301], [5.068, 5.57, 7.659], [2.299, 7.861, 5.439], [6.284, 1.317, 8.121], [1.454, 2.733, 11.266], [1.344, 2.926, 9.672], [8.233, 6.522, 12.643], [5.256, 5.954, 10.974], [8.641, 0.495, 12.208], [8.574, 0.166, 7.391], [7.853, 0.462, 10.83], [7.752, 3.458, 7.956], [5.545, 9.316, 10.823], [6.914, 2.568, 9.024], [6.324, 4.736, 10.968], [10.088, 0.984, 12.681], [7.122, 0.737, 6.864], [2.515, 6.272, 5.762], [0.587, 4.054, 7.385], [2.78, 7.654, 14.786], [7.91, 1.902, 10.112], [3.225, 5.215, 9.773], [2.121, 0.061, 5.461], [1.067, 1.28, 5.796], [1.244, 7.065, 14.984], [4.037, 5.784, 5.285], [10.129, 0.573, 5.462], [3.601, 7.622, 9.604], [3.575, 5.255, 8.214], [0.416, 9.106, 6.886], [8.454, 0.992, 16.46], [7.108, 8.424, 6.465], [0.948, 6.064, 13.742], [5.492, 5.781, 6.099], [1.964, 9.177, 6.336], [6.577, 8.169, 10.396], [6.334, 0.136, 11.327], [1.657, 3.068, 8.102], [7.347, 8.009, 8.025], [1.336, 5.597, 12.252], [9.025, 7.34, 10.081], [6.373, 9.893, 6.306], [4.753, 8.507, 11.959], [2.639, 6.562, 11.883], [2.155, -0.067, 11.849], [0.985, 2.749, 5.087], [1.237, 5.369, 5.214], [7.856, 5.105, 10.558], [6.233, 7.219, 5.833], [6.572, 4.59, 5.773], [0.334, 4.105, 5.784], [8.411, 9.839, 9.811], [8.247, 3.993, 14.278], [2.82, 6.97, 22.196], [1.057, 2.037, 24.011], [4.569, 5.856, 22.483], [6.315, 4.45, 21.997], [1.081, 0.31, 20.426], [4.492, 0.356, 20.201], [8.073, -0.77, 23.948], [6.371, -0.468, 19.812], [4.565, 2.041, 24.009], [1.064, -0.772, 23.954], [4.563, 0.606, 22.484], [4.24, 3.15, 19.544], [1.069, 5.854, 22.489], [9.918, 4.224, 19.805], [8.061, 2.039, 24.007], [3.017, 4.353, 15.311], [5.477, 6.862, 13.928], [0.959, 8.321, 20.036], [9.957, 8.189, 17.933], [9.812, 3.189, 23.584], [7.807, 9.17, 15.484], [6.23, 3.83, 19.983], [2.808, -0.807, 21.999], [9.747, 9.379, 19.859], [1.13, 6.159, 16.333], [8.306, 1.634, 18.448], [2.811, 3.188, 23.584], [2.918, 9.202, 19.78], [6.313, 1.721, 22.189], [1.01, 6.872, 18.509], [4.562, 4.48, 23.95], [1.059, 0.603, 22.482], [4.576, 7.289, 24.011], [7.76, 5.214, 17.037], [1.026, 5.7, 20.303], [6.314, 3.19, 23.578], [8.069, 7.289, 24.009], [6.32, 6.973, 22.188], [6.57, 6.953, 19.459], [10.553, 8.155, 15.2], [9.812, 4.449, 22.003], [2.86, 4.514, 19.944], [6.317, 5.058, 18.42], [9.822, 8.442, 23.58], [9.823, 6.971, 22.196], [4.679, 5.584, 20.379], [2.445, 2.547, 17.493], [7.842, 8.472, 19.939], [1.074, 7.286, 24.016], [7.49, 7.223, 17.597], [4.268, 1.541, 18.304], [1.093, 1.486, 18.829], [8.065, 0.605, 22.478], [6.322, 8.438, 23.579], [1.321, 3.12, 20.063], [5.108, 8.398, 19.665], [6.317, -0.804, 21.997], [8.06, 4.482, 23.956], [8.069, 5.856, 22.483], [4.566, -0.77, 23.952], [2.81, 1.717, 22.199], [9.818, -0.804, 21.993], [2.806, 4.445, 22.001], [2.745, 7.79, 18.408], [6.26, 1.903, 19.031], [6.269, 5.073, 15.598], [7.079, 1.542, 14.578], [1.063, 4.478, 23.961], [2.821, 8.439, 23.584], [8.174, 0.467, 20.321], [9.811, 1.724, 22.191], [5.125, 1.255, 16.552], [7.054, 5.646, 13.958], [10.495, 2.292, 11.808], [7.846, 5.707, 20.421], [3.04, 9.833, 13.062], [6.392, 2.577, 13.272], [8.468, 6.365, 15.38], [9.957, 0.272, 18.455], [8.164, 3.2, 19.929], [6.845, -0.249, 17.865], [2.739, 0.163, 18.386], [10.072, 2.736, 18.396], [8.91, 2.56, 15.3], [0.095, 3.428, 15.787], [9.97, 1.364, 14.223], [4.247, 8.485, 13.816], [6.613, 0.272, 15.885], [5.273, 9.59, 14.848], [9.663, 5.412, 18.213], [4.444, 5.56, 15.285], [6.339, 4.358, 12.576], [1.742, 4.126, 16.507], [2.241, 5.095, 18.147], [8.927, 7.999, 16.289]]}, "run_times": ["melt and quench of 2 cells with the learned potential PET-MAD, 64 runs (168 atoms): 2,199 to 11,601 s each on 4 vCPUs (AMD EPYC, Intel Xeon).", "r²SCAN relaxation, 127 runs (168 atoms): 124 to 690 s each on 16 vCPUs (AMD EPYC, Intel Xeon).", "HSE06 single point, 4 runs (168 atoms): 436 to 1,161 s each on 16 vCPUs (AMD EPYC, Intel Xeon)."]}